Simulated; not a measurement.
{"formula": "La2YCuS5", "space_group": "Pnma", "property": "band gap under pressure", "method": {"name": "r²SCAN, from cells of slightly less and more volume with the shape and atoms relaxed, at 0 K", "program": "dft", "known_error": "In our tests of r²SCAN on nine mostly stiff crystals without moments, the gap's dE/d ln V was on average 1.0 eV from the measured one and its dE/dP 7 meV per GPa, though a soft crystal's error per GPa can be many times that."}, "notes": ["The remaining notes are on the crystal's structure and ground state.", "r²SCAN puts Cu's and Ag's filled d levels too high, so such a compound's gap is typically 0.6 to 1.1 eV too narrow, and can close."], "structure": {"cell": {"a": 11.828, "b": 3.983, "c": 17.043}, "sites": [["La", "4c", 0.0253, 0.25, 0.1758], ["La", "4c", 0.3691, 0.25, 0.0997], ["Y", "4c", 0.3021, 0.25, 0.8648], ["Cu", "4c", 0.413, 0.25, 0.4993], ["S", "4c", 0.0111, 0.25, 0.6986], ["S", "4c", 0.0929, 0.25, 0.9278], ["S", "4c", 0.1139, 0.25, 0.4653], ["S", "4c", 0.2638, 0.25, 0.2705], ["S", "4c", 0.313, 0.25, 0.6128]], "relaxed_in": "r²SCAN", "starting_structure": "a guess, made by putting other elements into another crystal's structure, and relaxing or resizing it with learned potentials"}, "values": {"gap_slope_with_pressure_meV_per_GPa": -16.5, "gap_slope_with_log_volume_eV": 1.33, "least_direct_gap_slope_with_log_volume_eV": 1.33, "hydrostatic_bulk_modulus_GPa": 80.7}, "ground_state": {"method": "r²SCAN", "program": "dft", "energy_above_hull_meV_per_atom": 0, "band_gap_eV": 0.9, "magnetic_order": "none"}, "notes_on_the_results": {"notes": ["With 2% less and more volume (steps of 0.02 in ln V), and the shape and atoms relaxed, the pressure changes by +1.68 and −1.55 GPa, which is a bulk modulus of 80.7 GPa. Each 1% of volume changes a by 0.40%, b by 0.24% and c by 0.36%.", "The r²SCAN gap changes by −29 meV when squeezed and by +24 meV when stretched, so dE/d ln V is 1.33 eV and dE/dP is −16.5 meV per GPa.", "The gap stays direct, so the least direct gap has nearly the same slope."]}, "run_times": {"this_property": ["r²SCAN relaxation in a fixed cell, 6 runs (36 atoms, 60 k-points): from 42 s (4 steps) to 2.3 min (5 steps) on 16 vCPUs, summing to 7.7 min.", "r²SCAN single point with band energies, 3 runs (36 atoms, 32 k-points, bands at 21 k-points): 19 to 48 s each on 16 vCPUs, summing to 1.8 min.", "Together these used 2.5 vCPU-hours."]}}